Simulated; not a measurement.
{"formula": "Y6In5Ga", "space_group": "Cmmm", "property": "electric field gradients and quadrupole couplings", "method": {"name": "r²SCAN", "program": "dft", "known_error": "In our tests on 74 crystals, 83 quadrupole couplings of various elements lay typically 10% from the measured ones, and within 25% four times in five, though small ones can be far off."}, "notes": ["The gradients are for atoms at rest. Vzz is the tensor's principal value of largest size. A coupling is the size of eQVzz/h, for the isotope's tabulated quadrupole moment Q (Stone, IAEA, INDC(NDS)-0833, 2021). A site's number counts its element's sites in the structure's order.", "Spin–orbit coupling is left out, which can move the gradients at and beside In. In our tests it moved some heavy elements' by next to nothing, and Bi's in Bi₂Se₃ by over half."], "caution": "Some of these results are doubtful; see the notes after them.", "values": {"sites": {"Y1": {"Vzz_1e21_V_per_m2": 0.76, "asymmetry": 0.2}, "Y2": {"Vzz_1e21_V_per_m2": -0.65, "asymmetry": 0.18}, "In1": {"Vzz_1e21_V_per_m2": 1.89, "asymmetry": 0.18, "isotope": "115In", "quadrupole_coupling_size_MHz": 35.3, "highest_NQR_line_MHz": 5.87}, "In2": {"Vzz_1e21_V_per_m2": -0.81, "asymmetry": 0.63, "isotope": "115In", "quadrupole_coupling_size_MHz": 15.1, "highest_NQR_line_MHz": 2.43}, "In3": {"Vzz_1e21_V_per_m2": null}, "Ga": {"Vzz_1e21_V_per_m2": 0.43, "asymmetry": 0.02, "Vzz_axis": "along c", "isotope": "69Ga", "quadrupole_coupling_size_MHz": 1.76, "highest_NQR_line_MHz": 0.88}}}, "structure": {"cell": {"a": 5.266, "b": 15.801, "c": 7.462}, "sites": [["Y", "4k", 0, 0, 0.2581], ["Y", "8n", 0, 0.3376, 0.2528], ["In", "2b", 0.5, 0, 0], ["In", "4i", 0, 0.1684, 0], ["In", "4j", 0, 0.1699, 0.5], ["Ga", "2c", 0.5, 0, 0.5]], "relaxed_in": "r²SCAN", "starting_structure": "a calculated one from the Alexandria database"}, "ground_state": {"method": "r²SCAN", "program": "dft", "energy_above_hull_meV_per_atom": 44, "magnetic_order": "none"}, "notes_on_the_results": {"notes": ["In 10²¹ V/m², Vzz comes out as +0.23 (asymmetry 0.31) at In3. That isn't given as a value, since it changes much with the k-points.", "At Ga, a coarser mesh of k-points changes the gradient by 15%.", "By Löwdin's projections, Ga's p orbital along the axis of Vzz holds 0.78 electrons, and the two across it 0.79 each on average. These counts move charge from anions to cations, so they compare only between sites with like neighbours, and to about 0.03 electron. In our tests an imbalance of under 0.2 electron followed the gradient poorly.", "At Y1, Y2, In1 and In2, a coarser mesh of k-points may change the gradient by up to a quarter, or by 0.04 × 10²¹ V/m² where it is small.", "The remaining notes are on the crystal's structure and ground state.", "Started from a learned potential's guess instead, DFT relaxes the crystal into another form, with space group Cmmm and 25.80 Å³ per atom, which is 3 meV per atom lower."]}, "run_times": {"this_property": ["r²SCAN single point with electric field gradients, 2 runs (12 atoms): 10 s (320 k-points) and 18 s (576 k-points) on 16 vCPUs (AMD EPYC).", "r²SCAN single point (12 atoms, 320 k-points): 15 s on 16 vCPUs (AMD EPYC).", "Together these used 11 vCPU-minutes."]}}